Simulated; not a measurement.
{"formula": "NdCu3Fe4O12", "space_group": "Im-3", "property": "Bader charges", "method": {"name": "r²SCAN+U (U = 3 eV on Cu and 2.5 eV on Fe), with Bader's analysis of the density", "program": "our DFT code", "known_error": "In our tests on ten compounds of lanthanides with 4f in the core, our DFT code's charge on the lanthanide was 0.03 to 0.08 e higher than VASP's, and no other element's differed by more."}, "notes": ["A Bader charge is not an oxidation state: in a salt it's usually smaller, and in an alloy it also counts how the atoms share the space.", "Our own script averages the atoms' charges, and gives any maximum of the density on a bond between two like atoms of a non-metal or metalloid to those atoms.", "The remaining notes are on the crystal's structure and ground state.", "The measured crystal that matches it was made under high pressure, and may be only metastable at normal pressure.", "Nd is calculated as trivalent, with its 4f electrons held in the core, so their moment and levels are left out. Its PAW file is pslibrary's, regenerated with an added f projector that was set by agreement with VASP.", "In our tests on oxides, the gap in r²SCAN with a U missed measured ones by 0.5 eV on average, and was about as often too wide as too narrow.", "r²SCAN+U can choose the wrong magnetic order, or give one to a crystal that really has none."], "structure": {"cell": {"a": 7.404}, "sites": [["Nd", "2a", 0, 0, 0], ["Cu", "6b", 0, 0.5, 0.5], ["Fe", "8c", 0.25, 0.25, 0.25], ["O", "24g", 0, 0.1668, 0.3105]], "relaxed_in": "r²SCAN+U (U = 3 eV on Cu and 2.5 eV on Fe)", "starting_structure": "a measured one from the Crystallography Open Database"}, "values": {"mean_charges_e": {"Nd": 2.21, "Cu": 1.28, "Fe": 1.93, "O": -1.15}, "mean_basin_volumes_Å3": {"Nd": 14.6, "Cu": 9.1, "Fe": 7.3, "O": 11.0}}, "ground_state": {"method": "r²SCAN+U", "program": "our DFT code", "energy_above_hull_meV_per_atom": 21, "magnetic_order_without_4f_moments": "antiferromagnetic"}, "run_times": {"this_property": ["Our DFT code, r²SCAN+U single point with Bader charges (40 atoms, 5×5×5 k-mesh, spin-polarised): 55 s on 16 vCPUs (AMD EPYC)."]}}